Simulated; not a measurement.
{"formula": "C11H10N2O", "space_group": "Cc", "property": "relaxed structure and formation energy", "method": {"name": "r²SCAN+rVV10", "program": "dft", "known_error": "On molecular and organic crystals with hydrogen in our tests, none with a Hubbard U, it put 14 formation energies 0.1 eV per atom below their measured enthalpies, and made volumes 5% too small, on average. Its competing phases and elements may have used any of our builds. Put on one zero, their energies agreed within 0.13 meV per atom in nine of ten, but about one magnetic run in fifty ended in another state."}, "notes": ["A learned potential took the relaxation's first steps, and DFT finished it. No distortion of lower symmetry was looked for, except any that an order of spins or orbitals brings, so the crystal may be unstable against one.", "The hull is built from a list of measured and predicted phases of these elements, in the same method. Most of those were relaxed by a learned potential and then loosely by DFT, which in a few left the potential's cell as it was.", "The formation energy leaves out zero-point energy, which matters with so much hydrogen.", "The cohesive energy is relative to free atoms, and not to free molecules.", "An organic compound can lie far above the hull and still keep, since its bonds change only over high barriers.", "The groups are judged by their atoms' distances, and leave out bonds to metals.", "A label such as C1 counts that element's sites, in the structure's order.", "The formation energy is relative to graphite, H₂ molecules, O₂ molecules and N₂ molecules.", "Our list of phases has no other structure of this formula, so none was compared.", "In a crystal of molecules, the gap in r²SCAN+rVV10 was typically 35 to 45% narrower than by G₀W₀ in our tests."], "structure": {"cell": {"a": 17.112, "b": 6.911, "c": 7.195, "beta": 102.97}, "sites": [["C", "4a", 0, 0.0307, 0], ["C", "4a", 0.0325, 0.3699, 0.4836], ["C", "4a", 0.0721, 0.0357, 0.4668], ["C", "4a", 0.0884, 0.2329, 0.4591], ["C", "4a", 0.1425, 0.0758, 0.9399], ["C", "4a", 0.169, 0.2599, 0.4158], ["C", "4a", 0.2392, 0.336, 0.5709], ["C", "4a", 0.3089, 0.215, 0.5412], ["C", "4a", 0.3176, 0.1794, 0.344], ["C", "4a", 0.4437, 0.3941, 0.025], ["C", "4a", 0.4602, 0.1965, 0.0181], ["H", "4a", 0.0459, 0.5228, 0.477], ["H", "4a", 0.1637, 0.3417, 0.2832], ["H", "4a", 0.2287, 0.3093, 0.7132], ["H", "4a", 0.2473, 0.4906, 0.5522], ["H", "4a", 0.28, 0.2561, 0.2258], ["H", "4a", 0.36, 0.1968, 0.6602], ["H", "4a", 0.3748, 0.1326, 0.3196], ["H", "4a", 0.3866, 0.44, 0.0513], ["H", "4a", 0.4148, 0.0949, 0.0393], ["H", "4a", 0.4883, 0.3156, 0.5063], ["O", "4a", 0.1546, 0.2503, 0.9572], ["N", "4a", 0.1933, 0.0591, 0.3886], ["N", "4a", 0.2777, 0.0319, 0.4393]], "relaxed_in": "r²SCAN+rVV10", "before_relaxation": {"source": "a measured one from the Crystallography Open Database", "space_group": "Cc", "cell": {"a": 17.28, "b": 7.015, "c": 7.372, "beta": 102.57}, "sites": [["C", "4a", 0, 0.0328, 0], ["C", "4a", 0.0306, 0.3618, 0.4792], ["C", "4a", 0.0714, 0.0337, 0.4663], ["C", "4a", 0.0867, 0.228, 0.4574], ["C", "4a", 0.142, 0.0752, 0.9409], ["C", "4a", 0.167, 0.257, 0.4157], ["C", "4a", 0.2354, 0.3319, 0.5668], ["C", "4a", 0.305, 0.2137, 0.5393], ["C", "4a", 0.3148, 0.1788, 0.3471], ["C", "4a", 0.4444, 0.3998, 0.0239], ["C", "4a", 0.4594, 0.2051, 0.0147], ["H", "4a", 0.0401, 0.4917, 0.4706], ["H", "4a", 0.1627, 0.331, 0.3012], ["H", "4a", 0.2251, 0.3122, 0.6896], ["H", "4a", 0.2445, 0.4665, 0.5497], ["H", "4a", 0.282, 0.252, 0.2477], ["H", "4a", 0.3521, 0.2077, 0.6409], ["H", "4a", 0.3678, 0.1514, 0.33], ["H", "4a", 0.3962, 0.4404, 0.0465], ["H", "4a", 0.4211, 0.1182, 0.0326], ["H", "4a", 0.4901, 0.3373, 0.5061], ["O", "4a", 0.1542, 0.2463, 0.9597], ["N", "4a", 0.1912, 0.0576, 0.3872], ["N", "4a", 0.2753, 0.0318, 0.44]]}}, "values": {"formation_energy_eV_per_atom": -0.023, "energy_above_hull_meV_per_atom": 262, "cohesive_energy_eV_per_atom": 5.05, "band_gap_eV": 3.66, "gap_is_direct": false, "least_direct_gap_eV": 3.75, "density_g_per_cm3": 1.49, "volume_Å3_per_atom": 8.64, "magnetic_order": "none", "covalent_groups_of_non_metals_per_formula_unit": {"C11H10N2O": 1}, "dimensions_of_bonding": 0, "is_polar": true, "nearest_neighbours_Å": {"C–H": 1.08, "C–O": 1.23, "C–N": 1.38, "C–C": 1.39, "N–N": 1.42}, "neighbours": {"C1, C2, C10 and C11": "1 H at 1.08 Å and 2 C at 1.39 to 1.40 Å (C–C–C 118 to 121°)", "C3 and C4": "3 C at 1.39 to 1.49 Å", "C5": "1 O at 1.23 Å, 1 N at 1.38 Å and 1 C at 1.48 Å", "C6 and C8": "1 H at 1.09 Å, 1 N at 1.47 to 1.50 Å and 2 C at 1.48 to 1.54 Å", "C7": "2 H at 1.09 Å (109° apart) and 2 C at 1.51 and 1.54 Å (C–C–C 103°)", "C9": "2 H at 1.08 Å (115° apart), 1 N at 1.48 Å and 1 C at 1.48 Å (N–C–C 61°)", "H1, H2, H3, H4, H5, H6, H7, H8, H9 and H10": "1 C at 1.08 to 1.09 Å", "O": "1 C at 1.23 Å", "N1": "2 C at 1.38 and 1.47 Å and 1 N at 1.42 Å", "N2": "1 N at 1.42 Å and 2 C at 1.48 and 1.50 Å"}, "lowest_mixture_of_other_formulas": [{"formula": "C", "share_of_atoms": 0.438}, {"formula": "NH3·H2O", "space_group": "Pbca", "share_of_atoms": 0.292, "formation_energy_eV_per_atom": -0.675}, {"formula": "NH3", "space_group": "P2_13", "share_of_atoms": 0.167, "formation_energy_eV_per_atom": -0.365, "structure_is_from": "the Materials Project"}, {"formula": "CH4", "space_group": "I-43m", "share_of_atoms": 0.104, "formation_energy_eV_per_atom": -0.258, "structure_is_from": "the Materials Project"}], "energy_above_that_mixture_meV_per_atom": 262}, "measured": ["Measured at an unlisted temperature: a = 17.280 Å, b = 7.015 Å, c = 7.372 Å and β = 102.57° (Wang et al., The Journal of organic chemistry, 2019; COD 4034644). The relaxed volume is 4.9% smaller. In the measured cell, the relaxed fractional coordinates put every atom but H within 0.07 Å of its measured place, and every H within 0.24 Å. A measured place of H is often rough, above all where it was found with X-rays, which hardly see H and put it too near the atom that it is bonded to.", "Measured: volume 9.09 Å³/atom (273 K, diffraction)."], "notes_on_the_results": {"notes": ["The strongest bonds, judged by their lengths, form separate C₁₁H₁₀ON₂ groups, and the shortest contact between those is H–H at 2.15 Å. Between atoms other than H it is C–N at 3.15 Å.", "No moments survive from a start with parallel spins.", "The band gap is indirect, from the zone-boundary point k = (0.5, 0.5, −0.5) to Γ. The least direct gap lies at the zone-boundary point k = (0.5, 0.5, −0.5). Here k is in the reciprocal axes of the conventional cell."]}, "run_times": {"relaxation_and_ground_state": ["The learned potential PET-MAD, first guess at the structure, which DFT may not use (48 atoms): 33 s on 4 vCPUs (AMD EPYC).", "r²SCAN+rVV10 single point (48 atoms, 30 k-points, spin-polarised): 17 s on 16 vCPUs (AMD EPYC).", "r²SCAN+rVV10 relaxation, 2 runs (48 atoms): 23 s (120 k-points, 2 steps) and 45 s (30 k-points, 13 steps) on 16 vCPUs (AMD EPYC).", "r²SCAN+rVV10 single point with band energies, 2 runs (48 atoms, 30 k-points): 19 s (bands at 47 k-points) and 27 s (bands at 64 k-points) on 16 vCPUs (AMD EPYC).", "Together these used 37 vCPU-minutes."]}}